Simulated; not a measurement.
{"formula": "Cs2RbAu3Bi2", "space_group": "R-3m", "property": "orbital make-up of the electronic states", "method": {"name": "r²SCAN+rVV10, with Löwdin's projections of the states", "program": "our DFT code", "known_error": "In our tests on 61 crystals, our DFT code and VASP agreed within 0.05 eV on a centre and 1 point on a share nine times in ten, but another choice of orbitals often changes a share by 10 to 60% of itself, and typically moves a centre by 0.1 eV, or by 0.3 for an early metal's d and 0.7 for a metal's p."}, "notes": ["Our DFT code projects the states on free atoms' orbitals, made orthogonal by Löwdin's method, and our own script averages over energy, so counts and shares are approximate.", "A shell's centre is the mean energy of the middle 80% of its filled states, over all its element's atoms, and its marks are the means around their 10% and 90% points. Its count includes its share of the bonds, so a formally empty shell has one too.", "The shares of the highest filled and the lowest empty state are means over any states that are degenerate with them. Those within 0.3 eV can differ, since a flatter band nearby can outweigh that state.", "The empty d shell of Cs isn't projected on, so the other atoms' shares take in part of that weight.", "These states are calculated without spin–orbit coupling, which would split Au 5d, Bi 6p, Cs 5p and Rb 4p.", "The remaining notes are on the crystal's structure and ground state.", "Without spin–orbit coupling, the gap in r²SCAN+rVV10 of a compound of Pb, Bi or Po can be far wider than the real one, as it is in PbTe and Bi₂Te₃.", "With spin–orbit coupling a gap in r²SCAN+rVV10 is usually too narrow, so it needn't be nearer the real one than the gap without."], "caution": "Some of these results are doubtful; see the notes after them.", "structure": {"cell": {"a": 6.666, "c": 22.511}, "sites": [["Cs", "6c", 0, 0, 0.4196], ["Rb", "3a", 0, 0, 0], ["Au", "9d", 0.5, 0, 0.5], ["Bi", "6c", 0, 0, 0.2537]], "relaxed_in": "r²SCAN+rVV10", "starting_structure": "a calculated one from the Open Quantum Materials Database"}, "values": {"filled_shells": {"Cs 5p": {"electrons_per_atom": 6.0, "centre_eV": -9.17, "lower_mark_eV": -9.8, "upper_mark_eV": -8.7}, "Rb 4p": {"electrons_per_atom": 6.0, "centre_eV": -12.4, "lower_mark_eV": -12.5, "upper_mark_eV": -12.4}, "Au 5d": {"electrons_per_atom": 9.8, "centre_eV": -3.34, "lower_mark_eV": -4.2, "upper_mark_eV": -2.4}, "Bi 6s": {"electrons_per_atom": 1.8, "centre_eV": -10.38, "lower_mark_eV": -10.9, "upper_mark_eV": -6.1}, "Bi 6p": {"electrons_per_atom": 4.1, "centre_eV": -1.59, "lower_mark_eV": -4.4, "upper_mark_eV": -0.3}}, "shares_within_0.3_eV_of_the_valence_band_top_percent": {"Bi 6p": 80, "Au 5d": 12, "the rest": 9}, "shares_within_0.3_eV_of_the_conduction_band_bottom_percent": {"Bi 6p": 9, "Bi 6s": 5, "Au 5d": 1, "the rest": 85}, "shares_of_the_highest_filled_state_percent": {"Bi 6p": 84, "Au 5d": 11, "the rest": 5}, "shares_of_the_lowest_empty_state_percent": {"Bi 6p": 16, "Bi 6s": 4, "the rest": 80}}, "ground_state": {"method": "r²SCAN+rVV10", "program": "our DFT code", "energy_above_hull_meV_per_atom": 31, "magnetic_order": "none"}, "notes_on_the_results": {"notes": ["Energies are from the valence-band top, and states are counted down to −12 eV, or −17 for Cs 5p, Rb 4p, Bi 6s and Bi 6p. A shell may have gaps between its marks, so its centre is a mean and needn't be a level. Weight in a distant band can pull a mark far out, and the centre too.", "The highest energy at which Cs 5p holds most of the states is −8.69 eV, and the next band begins 3.80 eV above that. The highest energy at which Rb 4p holds most of the states is −12.34 eV, and the next band begins 1.30 eV above that.", "The rest of the states lies in shells that aren't named, such as most elements' outer s, or in no orbital, as between the atoms. At the conduction-band bottom it is so large that the named shells are a poor description. Most metals' empty p shells aren't projected on, so their neighbours' counts and shares take in part of that weight."]}, "run_times": {"this_property": ["Our DFT code, r²SCAN+rVV10 single point with density of states (8 atoms, 5×5×5 k-mesh, 10×10×10 k-mesh for the density of states): 18 s on 16 vCPUs (Intel Xeon)."]}}